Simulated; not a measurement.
{"formula": "LaBiSe", "space_group": "P4/nmm", "property": "plasma frequency and Fermi velocity", "method": {"name": "r²SCAN+rVV10", "program": "The DFT code and BoltzTraP2 26.3.1", "known_error": "In our tests on 28 metals, its plasma frequencies missed the measured ones by 13% in the median and were mostly too high, most of all in the magnets Fe and FeSn, at 1.7 and 2.6 times the measured."}, "caution": "Some of these results are doubtful; see the notes after them.", "values": {"plasma_frequency_eV": null, "rms_fermi_velocity_1e5_m_per_s": null, "resistivity_times_mean_free_path_1e-16_ohm_m2": null}, "structure": {"origin_choice": 2, "cell": {"a": 4.349, "c": 9.292}, "sites": [["La", "2c", 0.25, 0.25, 0.3039], ["Bi", "2a", 0.75, 0.25, 0], ["Se", "2c", 0.25, 0.25, 0.6303]], "relaxed_in": "r²SCAN+rVV10", "starting_structure": "a calculated one, made by putting other elements into a structure from the Materials Project or the Crystallography Open Database and relaxing it with the learned potential PET-OMat"}, "ground_state": {"method": "r²SCAN+rVV10", "program": "dft", "energy_above_hull_meV_per_atom": 0, "magnetic_order": "none"}, "notes_on_the_results": {"notes": ["The sums over the Fermi surface are at 300 K, without spin–orbit coupling. The plasma frequency is Drude's, unscreened. All electrons are taken to have one mean free path λ, which isn't calculated. Correlations that make electrons heavier are left out. The figures below failed a check, so they are only a guide, and aren't given as values.", "The plasma frequency is 4.93 eV in the ab plane and 0.51 along c, with a root mean square of 4.04. The root-mean-square velocity is 12.3 × 10⁵ m/s. On their own k-mesh, these sums have 0.12 states per eV and atom at the Fermi level.", "The resistivity times λ is 28.1 × 10⁻¹⁶ Ω m² in the ab plane and 1200 along c, with a harmonic mean of 41.6. A product of over 999 isn't given as a value, since it is only rough, and the k-mesh's noise can make it far too low.", "These figures aren't settled: between the two densest k-meshes that were used, the lowest, the middle and the highest plasma frequency differ by 0.09, 0.76 and 0.76 eV, and their root mean square by 15%.", "These figures fail our check of the slopes at some points, where the interpolated ones are about 19% too shallow.", "The remaining notes are on the crystal's structure and ground state.", "Spin–orbit coupling takes the ground state's density of states at the Fermi level from 0.06 to 0.08 per eV per atom."]}, "run_times": {"this_property": ["r²SCAN+rVV10 single point with band energies, 2 runs (6 atoms, 128 k-points): 14 s (bands at 56 k-points) and 19 s (bands at 126 k-points) on 4 vCPUs (AMD EPYC).", "r²SCAN+rVV10 single point with band energies, 16 runs (6 atoms, 128 k-points): from 9 s (bands at 320 k-points) to 57 s (bands at 2,746 k-points) on 16 vCPUs (AMD EPYC), summing to 8.0 min.", "BoltzTraP2, band interpolation and Boltzmann transport, 5 runs (6 atoms): from 5 s (4 bands, 56 irreducible k-points) to 28 s (4 bands, 1,903 irreducible k-points) on 4 vCPUs (AMD EPYC), summing to 52 s.", "BoltzTraP2, band interpolation and Boltzmann transport, 2 runs (6 atoms, 4 bands): 2.1 min (5,093 irreducible k-points) and 15 min (13,728 irreducible k-points) on 32 vCPUs.", "Together these used 11 vCPU-hours."]}}